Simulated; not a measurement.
{"formula": "K3Ag2SnCl9", "space_group": "P-3m1", "property": "optical response and colour of a metal", "method": {"name": "r²SCAN+rVV10", "program": "dft", "known_error": "In our tests on 21 metals, its reflectance near 633 nm missed the measured one by 4 percentage points in the median, but by 19 to 28 in copper, TiN and AuAl₂, and in an earlier test by 38 in VN."}, "notes": ["The spectrum is that of independent particles, without local fields or spin–orbit coupling. The free electrons' damping isn't calculated, but taken as 0.1 eV. The transitions between bands are smeared by 0.1 eV, and their lifetimes, which would smooth peaks and dips, are left out.", "A reflectance is a flat surface's at normal incidence, and the colour is that of its mirror reflection in daylight. They and ε are means over polarisations. The film is free-standing and has that mean ε, and the sunlight is AM1.5G. The sphere is far smaller than the wavelength, and a value for a range is a mean over photon energy.", "The remaining notes are on the crystal's structure and ground state.", "r²SCAN+rVV10 puts Cu's and Ag's filled d levels too high, so such a compound's gap is typically 1 to 2 eV too narrow, and can close."], "caution": "Some of these results are doubtful; see the notes after them.", "values": {"unscreened_plasma_energy_of_free_electrons_eV": null, "polarisation_of_plasmon_and_onset": "none, as they are those of the mean ε", "lowest_plasmon_eV": null, "interband_onset_eV": 1.24, "reflectance_percent": {"450 nm": 13, "550 nm": 12, "633 nm": 11, "650 nm": 12}, "permittivity_at_633_nm": {"ε1": 3.4, "ε2": 1.4}, "interband_ε2": {"0.5 eV": 0.76, "0.75 eV": 0.8, "1 eV": 0.87, "1.25 eV": 1.0, "1.5 eV": 1.4, "2 eV": 1.3, "3 eV": 1.8, "5 eV": 1.7}, "colour_CIELAB": {"L*": 41, "a*": -3, "b*": -2, "C*": 4}, "sunlight_absorbed_by_an_opaque_piece_percent": 87, "daylight_through_a_10_nm_film_percent": 85, "width_of_hyperbolic_range_eV": 0.0, "absorption_of_a_small_sphere_in_water_um2_per_um3": {"400 to 700 nm": 8.7, "700 to 1350 nm": 2.8}, "mean_interband_ε2_from_800_to_2500_nm": 0.95}, "structure": {"cell": {"a": 7.283, "c": 8.987}, "sites": [["K", "1a", 0, 0, 0], ["K", "2d", "1/3", "2/3", 0.2656], ["Ag", "2d", "1/3", "2/3", 0.8335], ["Sn", "1b", 0, 0, 0.5], ["Cl", "3e", 0.5, 0, 0], ["Cl", "6i", 0.1591, 0.8409, 0.6601]], "relaxed_in": "r²SCAN+rVV10", "starting_structure": "a calculated one from the Alexandria database"}, "ground_state": {"method": "r²SCAN+rVV10", "program": "dft", "energy_above_hull_meV_per_atom": 70, "magnetic_order": "none"}, "notes_on_the_results": {"notes": ["In this method it is a semimetal, whose few free carriers depend on how the Fermi level is smeared. Their plasma energy comes out about 0.2 eV, which is too rough to count as a value, and the plasmon gets none either.", "Up to 8 eV, the mean ε₂ of the transitions between bands has local peaks of 1.8 at 1.8 eV, 2.2 at 2.8 eV, 2.1 at 5.7 eV and 2.3 at 7.2 eV. It first reaches 1 at 1.24 eV.", "Between 0.5 and 5 eV, a small sphere of it in water absorbs with its most prominent peak at 2.92 eV, where its cross-section for each volume is 15 μm² per μm³ and ε is 2.0 + 2.3i for the polarisation that absorbs most. The sphere's plasmon needs ε₁ near −3.5 and a small ε₂.", "The remaining notes are on the crystal's structure and ground state.", "Spin–orbit coupling takes the ground state's density of states at the Fermi level from 0.03 to 0.10 per eV per atom."]}, "run_times": {"this_property": ["r²SCAN+rVV10 single point with independent-particle optics (15 atoms, 144 k-points, 185 bands, k·p interpolation between the k-points): 62 s on 16 vCPUs (Intel Xeon)."]}}